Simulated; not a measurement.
{"formula": "C16H40Br6Mg4O5", "space_group": "I-4", "property": "spin–orbit splittings at the band edges", "method": {"name": "r²SCAN with spin–orbit coupling", "program": "dft", "known_error": "In our tests on 11 semiconductors with no atom heavier than tellurium, r²SCAN's split-off energies were typically 5% under the measured ones (in Carrier and Wei, arXiv:cond-mat/0403409), while its gaps are usually too narrow, and its spin splittings have had only one test against measurement (Sakano et al., arXiv:1205.3005)."}, "notes": ["The bands, and so the gap, were made self-consistent with spin–orbit coupling, with no atom moved.", "The remaining notes are on the crystal's structure and ground state.", "In a crystal of molecules, the gap in r²SCAN+rVV10 was typically 35 to 45% narrower than by G₀W₀ in our tests."], "values": {"r²SCAN_gap_without_the_coupling_eV": 5.75, "r²SCAN_gap_with_the_coupling_eV": 5.71, "valence_top_at": "Γ", "conduction_bottom_at": "Γ", "valence_spin_splitting_meV": 0, "valence_spin_splitting_coefficient_α_eV_Å": "under 0.05", "conduction_spin_splitting_meV": 0, "conduction_spin_splitting_coefficient_α_eV_Å": "under 0.05"}, "structure": {"cell": {"a": 10.158, "c": 15.146}, "sites": [["Mg", "8g", 0.094, 0.1272, 0.9264], ["H", "8g", 0.0331, 0.1937, 0.5676], ["H", "8g", 0.0728, 0.611, 0.6358], ["H", "8g", 0.0693, 0.744, 0.7117], ["H", "8g", 0.0894, 0.6904, 0.1895], ["H", "8g", 0.0983, 0.1101, 0.414], ["H", "8g", 0.1139, 0.7659, 0.5118], ["H", "8g", 0.1069, 0.2586, 0.3038], ["H", "8g", 0.1426, 0.8205, 0.323], ["H", "8g", 0.1566, 0.6503, 0.3474], ["H", "8g", 0.2005, 0.7552, 0.8311], ["C", "8g", 0.0737, 0.8021, 0.5742], ["C", "8g", 0.1091, 0.71, 0.6487], ["C", "8g", 0.1913, 0.6993, 0.2117], ["C", "8g", 0.1983, 0.7312, 0.3088], ["O", "2a", 0, 0, 0], ["O", "8g", 0.1973, 0.2492, 0.8418], ["Br", "4e", 0, 0, 0.2102], ["Br", "8g", 0.0484, 0.6884, 0.9961]], "relaxed_in": "r²SCAN+rVV10", "starting_structure": "a measured one from the Crystallography Open Database"}, "ground_state": {"method": "r²SCAN+rVV10", "program": "dft", "energy_above_hull_meV_per_atom": 104, "magnetic_order": "none"}, "notes_on_the_results": {"notes": ["Without the coupling, neither edge is a threefold level that lies clear of the other bands, so no split-off energy is given.", "Spins at the valence edge: the band's two branches lie within 1 meV of each other. Near Γ they have no splitting that is linear in k, or one with a coefficient under 0.05 eV Å. The fit gives about 0.023, which is too small to be resolved here.", "Spins at the conduction edge: the band's two branches lie within 1 meV of each other. Near Γ they have no splitting that is linear in k, or one with a coefficient under 0.05 eV Å.", "The remaining notes are on the crystal's structure and ground state.", "Its volume ends 7% smaller than in the measured structure from which it began. The calculation leaves out thermal and zero-point expansion."]}, "run_times": {"this_property": ["r²SCAN single point, 2 runs (71 atoms): 7 s (16 k-points) and 13 s (4×4×4 k-mesh) on 16 vCPUs.", "r²SCAN single point with band energies, 4 runs (71 atoms, 16 k-points): from 13 s (bands at 4 k-points) to 32 s (bands at 14 k-points) on 16 vCPUs (Intel Xeon), summing to 80 s.", "r²SCAN+SOC single point with band energies (71 atoms, 16 k-points, with a search for the band edges over many further k-points): 3.7 min on 16 vCPUs (Intel Xeon).", "Together these used 86 vCPU-minutes."]}}